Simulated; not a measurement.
{"material": "amorphous Si₀.₇Zn₀.₃O₁.₇ on 4H-SiC", "family": "amorphous insulators on GaN and silicon carbide", "design": {"channel": "4H-SiC", "host": "Si", "guest": "Zn", "share": 0.3, "nitrogen": 0}, "what": "one periodic stack of amorphous Si₀.₇Zn₀.₃O₁.₇ and 4H-SiC(0001), with two interfaces", "formula": "Zn12C120H24O80Si148", "method": "Quenched from the melt with the learned potential PET-MAD, and partly relaxed in r²SCAN with the channel's inner planes held. The barriers use this stack's line-up, HSE06 edges for the channel, and dielectric-dependent PBE0 edges for the vibrating glass. The channel is two mirrored halves, whose backs are capped with hydrogen and face each other across a gap.", "check_against_measurements": {"summary": "Barriers for holes were compared with 18 photoemission values from three groups, mostly of simple oxides on GaN. A change of insulator within one group's values was 0.63 eV off, against 1.03 eV for predicting no change, but among the metal oxides alone it was hardly better than predicting no change. Barriers for electrons failed the same check (1.6 eV off, no better than no change), and oxynitrides, the interface's own dipole and the other properties are unchecked.", "properties": {"barrier for holes": {"bar": "missed, with an error in a change of 0.63 eV, where 0.5 was allowed and predicting no change gives 1.03", "least_change_taken_as_resolved": "0.65 eV"}}, "failed": {"barrier for electrons": "an error in a change of 1.63 eV, against a bar of 0.50 and 1.60 for predicting no change"}}, "known_limit": "Against 12 measured cases on GaN and SiC, ten of this method's conduction edges were within about 0.8 eV, as often high as low. MgO's was about 3 eV too low, and that of an oxide of Al and Ti 1.5 eV too high. So a change in the barrier for electrons between insulators was no better than predicting none.", "caveats": ["By our own rule, a cell is partly crystallised if its cations' strongest Bragg peak is over half a perfect crystal's. Glassy ones have 0.15 to 0.4 of it, and some lie between.", "The hybrid's gaps of these glasses can miss those of real films by about 2 eV either way. Silica's is 9.9 eV against a measured 8.9 (Afanas'ev and Stesmans, 2000), and MgO's barriers on GaN are 2.3 eV for holes and 0.1 for electrons, against a measured 1.2 and 2.8 (Supardan and colleagues, 2019)."], "against_photoemission": "This very pair wasn't compared. In the check's SiO₂ on 4H-SiC, the insulator's conduction edge over the channel's valence edge is 0.13 eV above one group's measured value, and the barrier for holes is 0.88 eV above one group's measured value. This design may miss by another amount.", "quench_ps": 13.8, "partly_crystallised": false, "strongest_bragg_peak_of_the_cations": 0.191, "barriers_ev": {"electrons": 1.358, "holes": 3.105}, "r2scan_gap_at_one_k_point_ev": 2.692, "largest_force_left_ev_angstrom": 0.034, "structure_from_learned_potential": {"lattice_angstrom": [[9.228, 5.328, 0.0], [-9.228, 5.328, 0.0], [0.0, 0.0, 46.096]], "sites_fractional": [["Si", 0.0019, 0.5037, 0.5954], ["Si", 0.1713, 0.8378, 0.5951], ["Si", 0.0037, 0.0053, 0.5932], ["Si", 0.1667, 0.3352, 0.593], ["Si", 0.3414, 0.6702, 0.5965], ["Si", 0.3316, 0.1684, 0.5916], ["Si", 0.5003, 0.4986, 0.5934], ["Si", 0.6736, 0.8346, 0.5956], ["Si", 0.5005, 0.0053, 0.5943], ["Si", 0.6673, 0.3394, 0.5945], ["Si", 0.8365, 0.6768, 0.594], ["Si", 0.8343, 0.1695, 0.5958], ["C", 0.1719, 0.6688, 0.5824], ["C", 0.3343, 0.0021, 0.5801], ["C", 0.1667, 0.1702, 0.5785], ["C", 0.3354, 0.5029, 0.5813], ["C", 0.5055, 0.8376, 0.5825], ["C", 0.5012, 0.3343, 0.5799], ["C", 0.667, 0.6673, 0.5806], ["C", 0.8348, 0.0027, 0.5814], ["C", 0.6682, 0.172, 0.5816], ["C", 0.8357, 0.5063, 0.5817], ["C", 0.0041, 0.838, 0.5805], ["C", 0.0003, 0.3372, 0.5813], ["Si", 0.1678, 0.6667, 0.5407], ["Si", 0.3331, 0.9999, 0.5396], ["Si", 0.1662, 0.167, 0.5387], ["Si", 0.3335, 0.5008, 0.54], ["Si", 0.5009, 0.8339, 0.5406], ["Si", 0.5005, 0.3334, 0.5393], ["Si", 0.6668, 0.6669, 0.5397], ["Si", 0.8332, 0.0004, 0.5402], ["Si", 0.6669, 0.1678, 0.5403], ["Si", 0.8338, 0.5011, 0.5402], ["Si", 0.0008, 0.8341, 0.5397], ["Si", 0.9998, 0.334, 0.5402], ["C", 0.1667, 0.5, 0.5263], ["C", 0.3333, 0.8333, 0.5263], ["C", 0.1667, 1.0, 0.5263], ["C", 0.3333, 0.3333, 0.5263], ["C", 0.5, 0.6667, 0.5263], ["C", 0.5, 0.1667, 0.5263], ["C", 0.6667, 0.5, 0.5263], ["C", 0.8333, 0.8333, 0.5263], ["C", 0.6667, 1.0, 0.5263], ["C", 0.8333, 0.3333, 0.5263], ["C", 0.0, 0.6667, 0.5263], ["C", 0.0, 0.1667, 0.5263], ["Si", 0.1667, 0.5, 0.4853], ["Si", 0.3333, 0.8333, 0.4853], ["Si", 0.1667, 1.0, 0.4853], ["Si", 0.3333, 0.3333, 0.4853], ["Si", 0.5, 0.6667, 0.4853], ["Si", 0.5, 0.1667, 0.4853], ["Si", 0.6667, 0.5, 0.4853], ["Si", 0.8333, 0.8333, 0.4853], ["Si", 0.6667, 1.0, 0.4853], ["Si", 0.8333, 0.3333, 0.4853], ["Si", 0.0, 0.6667, 0.4853], ["Si", 0.0, 0.1667, 0.4853], ["C", 0.1667, 0.6667, 0.4716], ["C", 0.3333, 0.0, 0.4716], ["C", 0.1667, 0.1667, 0.4716], ["C", 0.3333, 0.5, 0.4716], ["C", 0.5, 0.8333, 0.4716], ["C", 0.5, 0.3333, 0.4716], ["C", 0.6667, 0.6667, 0.4716], ["C", 0.8333, 0.0, 0.4716], ["C", 0.6667, 0.1667, 0.4716], ["C", 0.8333, 0.5, 0.4716], ["C", 0.0, 0.8333, 0.4716], ["C", 0.0, 0.3333, 0.4716], ["Si", 0.1667, 0.6667, 0.4306], ["Si", 0.3333, 0.0, 0.4306], ["Si", 0.1667, 0.1667, 0.4306], ["Si", 0.3333, 0.5, 0.4306], ["Si", 0.5, 0.8333, 0.4306], ["Si", 0.5, 0.3333, 0.4306], ["Si", 0.6667, 0.6667, 0.4306], ["Si", 0.8333, 0.0, 0.4306], ["Si", 0.6667, 0.1667, 0.4306], ["Si", 0.8333, 0.5, 0.4306], ["Si", 0.0, 0.8333, 0.4306], ["Si", 0.0, 0.3333, 0.4306], ["C", 1.0, 0.5, 0.4171], ["C", 0.1667, 0.8333, 0.4171], ["C", 0.0, 0.0, 0.4171], ["C", 0.1667, 0.3333, 0.4171], ["C", 0.3333, 0.6667, 0.4171], ["C", 0.3333, 0.1667, 0.4171], ["C", 0.5, 0.5, 0.4171], ["C", 0.6667, 0.8333, 0.4171], ["C", 0.5, 1.0, 0.4171], ["C", 0.6667, 0.3333, 0.4171], ["C", 0.8333, 0.6667, 0.4171], ["C", 0.8333, 0.1667, 0.4171], ["Si", 1.0, 0.5, 0.376], ["Si", 0.1667, 0.8333, 0.376], ["Si", 0.0, 0.0, 0.376], ["Si", 0.1667, 0.3333, 0.376], ["Si", 0.3333, 0.6667, 0.376], ["Si", 0.3333, 0.1667, 0.376], ["Si", 0.5, 0.5, 0.376], ["Si", 0.6667, 0.8333, 0.376], ["Si", 0.5, 1.0, 0.376], ["Si", 0.6667, 0.3333, 0.376], ["Si", 0.8333, 0.6667, 0.376], ["Si", 0.8333, 0.1667, 0.376], ["C", 0.1667, 0.6667, 0.3623], ["C", 0.3333, 0.0, 0.3623], ["C", 0.1667, 0.1667, 0.3623], ["C", 0.3333, 0.5, 0.3623], ["C", 0.5, 0.8333, 0.3623], ["C", 0.5, 0.3333, 0.3623], ["C", 0.6667, 0.6667, 0.3623], ["C", 0.8333, 0.0, 0.3623], ["C", 0.6667, 0.1667, 0.3623], ["C", 0.8333, 0.5, 0.3623], ["C", 0.0, 0.8333, 0.3623], ["C", 0.0, 0.3333, 0.3623], ["H", 0.1667, 0.6667, 0.3391], ["H", 0.3333, 0.0, 0.3391], ["H", 0.1667, 0.1667, 0.3391], ["H", 0.3333, 0.5, 0.3391], ["H", 0.5, 0.8333, 0.3391], ["H", 0.5, 0.3333, 0.3391], ["H", 0.6667, 0.6667, 0.3391], ["H", 0.8333, 0.0, 0.3391], ["H", 0.6667, 0.1667, 0.3391], ["H", 0.8333, 0.5, 0.3391], ["H", 0.0, 0.8333, 0.3391], ["H", 0.0, 0.3333, 0.3391], ["Si", 0.9997, 0.5002, 0.0011], ["Si", 0.1689, 0.837, 0.9995], ["Si", 0.9963, 0.9984, 0.0007], ["Si", 0.1614, 0.3291, 1.0], ["Si", 0.3308, 0.6645, 0.9991], ["Si", 0.3294, 0.1638, 1.0], ["Si", 0.4923, 0.5032, 0.9973], ["Si", 0.6662, 0.8356, 0.0013], ["Si", 0.4971, 0.0028, 0.0004], ["Si", 0.6685, 0.3346, 0.999], ["Si", 0.8308, 0.6695, 0.9996], ["Si", 0.8328, 0.1691, 0.0013], ["C", 0.1665, 0.6687, 0.0127], ["C", 0.332, 0.0013, 0.0149], ["C", 0.1641, 0.1637, 0.0137], ["C", 0.329, 0.4984, 0.0135], ["C", 0.4978, 0.8341, 0.0128], ["C", 0.4988, 0.3356, 0.0105], ["C", 0.6622, 0.6652, 0.0133], ["C", 0.8329, 0.0023, 0.0144], ["C", 0.6648, 0.1678, 0.014], ["C", 0.8319, 0.5028, 0.0132], ["C", 0.9995, 0.8332, 0.0134], ["C", 0.999, 0.3341, 0.0149], ["Si", 0.1669, 0.6671, 0.0543], ["Si", 0.3329, 0.0003, 0.0551], ["Si", 0.1661, 0.1658, 0.0547], ["Si", 0.3328, 0.4999, 0.0543], ["Si", 0.4994, 0.8333, 0.0543], ["Si", 0.5, 0.3342, 0.0536], ["Si", 0.6653, 0.6656, 0.0544], ["Si", 0.8335, 0.0007, 0.0551], ["Si", 0.6662, 0.167, 0.0547], ["Si", 0.8328, 0.5006, 0.0544], ["Si", 0.0002, 0.8333, 0.0545], ["Si", 0.0001, 0.3335, 0.0551], ["C", 0.1667, 0.5, 0.0682], ["C", 0.3333, 0.8333, 0.0682], ["C", 0.1667, 1.0, 0.0682], ["C", 0.3333, 0.3333, 0.0682], ["C", 0.5, 0.6667, 0.0682], ["C", 0.5, 0.1667, 0.0682], ["C", 0.6667, 0.5, 0.0682], ["C", 0.8333, 0.8333, 0.0682], ["C", 0.6667, 1.0, 0.0682], ["C", 0.8333, 0.3333, 0.0682], ["C", 0.0, 0.6667, 0.0682], ["C", 0.0, 0.1667, 0.0682], ["Si", 0.1667, 0.5, 0.1092], ["Si", 0.3333, 0.8333, 0.1092], ["Si", 0.1667, 1.0, 0.1092], ["Si", 0.3333, 0.3333, 0.1092], ["Si", 0.5, 0.6667, 0.1092], ["Si", 0.5, 0.1667, 0.1092], ["Si", 0.6667, 0.5, 0.1092], ["Si", 0.8333, 0.8333, 0.1092], ["Si", 0.6667, 1.0, 0.1092], ["Si", 0.8333, 0.3333, 0.1092], ["Si", 0.0, 0.6667, 0.1092], ["Si", 0.0, 0.1667, 0.1092], ["C", 0.1667, 0.6667, 0.1229], ["C", 0.3333, 0.0, 0.1229], ["C", 0.1667, 0.1667, 0.1229], ["C", 0.3333, 0.5, 0.1229], ["C", 0.5, 0.8333, 0.1229], ["C", 0.5, 0.3333, 0.1229], ["C", 0.6667, 0.6667, 0.1229], ["C", 0.8333, 0.0, 0.1229], ["C", 0.6667, 0.1667, 0.1229], ["C", 0.8333, 0.5, 0.1229], ["C", 0.0, 0.8333, 0.1229], ["C", 0.0, 0.3333, 0.1229], ["Si", 0.1667, 0.6667, 0.1639], ["Si", 0.3333, 0.0, 0.1639], ["Si", 0.1667, 0.1667, 0.1639], ["Si", 0.3333, 0.5, 0.1639], ["Si", 0.5, 0.8333, 0.1639], ["Si", 0.5, 0.3333, 0.1639], ["Si", 0.6667, 0.6667, 0.1639], ["Si", 0.8333, 0.0, 0.1639], ["Si", 0.6667, 0.1667, 0.1639], ["Si", 0.8333, 0.5, 0.1639], ["Si", 0.0, 0.8333, 0.1639], ["Si", 0.0, 0.3333, 0.1639], ["C", 1.0, 0.5, 0.1774], ["C", 0.1667, 0.8333, 0.1774], ["C", 0.0, 0.0, 0.1774], ["C", 0.1667, 0.3333, 0.1774], ["C", 0.3333, 0.6667, 0.1774], ["C", 0.3333, 0.1667, 0.1774], ["C", 0.5, 0.5, 0.1774], ["C", 0.6667, 0.8333, 0.1774], ["C", 0.5, 1.0, 0.1774], ["C", 0.6667, 0.3333, 0.1774], ["C", 0.8333, 0.6667, 0.1774], ["C", 0.8333, 0.1667, 0.1774], ["Si", 1.0, 0.5, 0.2185], ["Si", 0.1667, 0.8333, 0.2185], ["Si", 0.0, 0.0, 0.2185], ["Si", 0.1667, 0.3333, 0.2185], ["Si", 0.3333, 0.6667, 0.2185], ["Si", 0.3333, 0.1667, 0.2185], ["Si", 0.5, 0.5, 0.2185], ["Si", 0.6667, 0.8333, 0.2185], ["Si", 0.5, 1.0, 0.2185], ["Si", 0.6667, 0.3333, 0.2185], ["Si", 0.8333, 0.6667, 0.2185], ["Si", 0.8333, 0.1667, 0.2185], ["C", 0.1667, 0.6667, 0.2322], ["C", 0.3333, 0.0, 0.2322], ["C", 0.1667, 0.1667, 0.2322], ["C", 0.3333, 0.5, 0.2322], ["C", 0.5, 0.8333, 0.2322], ["C", 0.5, 0.3333, 0.2322], ["C", 0.6667, 0.6667, 0.2322], ["C", 0.8333, 0.0, 0.2322], ["C", 0.6667, 0.1667, 0.2322], ["C", 0.8333, 0.5, 0.2322], ["C", 0.0, 0.8333, 0.2322], ["C", 0.0, 0.3333, 0.2322], ["H", 0.1667, 0.6667, 0.2554], ["H", 0.3333, 0.0, 0.2554], ["H", 0.1667, 0.1667, 0.2554], ["H", 0.3333, 0.5, 0.2554], ["H", 0.5, 0.8333, 0.2554], ["H", 0.5, 0.3333, 0.2554], ["H", 0.6667, 0.6667, 0.2554], ["H", 0.8333, 0.0, 0.2554], ["H", 0.6667, 0.1667, 0.2554], ["H", 0.8333, 0.5, 0.2554], ["H", 0.0, 0.8333, 0.2554], ["H", 0.0, 0.3333, 0.2554], ["O", 0.0946, 0.2242, 0.8652], ["Si", 0.1686, 0.1732, 0.6401], ["Si", 0.8147, 0.5574, 0.8318], ["Zn", 0.4406, 0.1529, 0.8873], ["Si", 0.4552, 0.0015, 0.6633], ["O", 0.4869, 0.0106, 0.6292], ["O", 0.3185, 0.1708, 0.7211], ["O", 0.8354, 0.8358, 0.799], ["O", 0.523, 0.0495, 0.7772], ["O", 0.3378, 0.2553, 0.8169], ["O", 0.1662, 0.3165, 0.6286], ["Si", 0.9257, 0.8905, 0.7137], ["O", 0.698, 0.3363, 0.9635], ["O", 0.8278, 0.1346, 0.8469], ["Zn", 0.7175, 0.1402, 0.7658], ["Si", 0.9936, 0.2749, 0.8478], ["Si", 0.4484, 0.9391, 0.8047], ["O", 0.8532, 0.8399, 0.6812], ["O", 0.5949, 0.7808, 0.7734], ["Zn", 0.3876, 0.0836, 0.7505], ["O", 0.3958, 0.5167, 0.7905], ["O", 0.6887, 0.8433, 0.9662], ["O", 0.6934, 0.5702, 0.6688], ["O", 0.1506, 0.3099, 0.9656], ["O", 0.3647, 0.6415, 0.7431], ["Si", 0.2367, 0.5671, 0.7184], ["O", 0.2507, 0.888, 0.7513], ["O", 0.8783, 0.3453, 0.9186], ["O", 0.5653, 0.9582, 0.8292], ["O", 0.4279, 0.85, 0.6757], ["O", 0.3669, 0.6679, 0.6319], ["Zn", 0.7898, 0.3299, 0.8814], ["O", 0.7418, 0.1291, 0.7235], ["Si", 0.7681, 0.8753, 0.7715], ["O", 0.6483, 0.5291, 0.8299], ["O", 0.7851, 0.5009, 0.8664], ["O", 0.6507, 0.9032, 0.879], ["O", 0.2668, 0.4677, 0.9189], ["O", 0.5772, 0.7179, 0.6759], ["O", 0.091, 0.0615, 0.9082], ["Si", 0.8246, 0.8375, 0.9512], ["O", 0.4738, 0.5152, 0.9618], ["Zn", 0.6023, 0.6785, 0.7163], ["Si", 0.9566, 0.8755, 0.8242], ["Si", 0.3898, 0.5794, 0.9405], ["O", 0.5967, 0.2673, 0.7271], ["O", 0.3075, 0.5775, 0.6867], ["O", 0.8336, 0.1875, 0.9659], ["O", 0.9742, 0.9806, 0.9644], ["Zn", 0.8559, 0.3279, 0.6524], ["O", 0.0192, 0.6416, 0.7656], ["O", 0.5033, 0.4857, 0.6289], ["Zn", 0.1506, 0.1755, 0.9405], ["Zn", 0.1738, 0.2264, 0.7285], ["O", 0.1947, 0.1813, 0.6744], ["O", 0.1392, 0.3936, 0.7236], ["O", 0.2363, 0.0771, 0.8605], ["Si", 0.421, 0.7028, 0.6654], ["O", 0.479, 0.0113, 0.9653], ["O", 0.832, 0.1728, 0.6304], ["O", 0.3686, 0.7657, 0.7953], ["O", 0.9527, 0.9442, 0.8555], ["Si", 0.3351, 0.0018, 0.9496], ["Zn", 0.9393, 0.3024, 0.7238], ["Si", 0.4227, 0.6704, 0.777], ["Si", 0.2637, 0.0855, 0.8255], ["O", 0.8333, 0.048, 0.7736], ["O", 0.1736, 0.8382, 0.63], ["O", 0.4788, 0.3109, 0.6744], ["O", 0.6913, 0.8194, 0.6306], ["O", 0.9847, 0.4806, 0.9659], ["O", 0.0111, 0.8021, 0.7198], ["O", 0.6182, 0.1423, 0.8737], ["Si", 0.6183, 0.496, 0.8656], ["O", 0.8369, 0.3604, 0.6924], ["O", 0.7463, 0.4982, 0.7586], ["O", 0.3261, 0.0245, 0.6753], ["O", 0.6006, 0.1333, 0.677], ["O", 0.3161, 0.1397, 0.9639], ["O", 0.6321, 0.6425, 0.8784], ["Si", 0.6452, 0.7734, 0.8984], ["O", 0.3461, 0.9967, 0.8188], ["O", 0.5017, 0.3488, 0.879], ["O", 0.1928, 0.8589, 0.9641], ["O", 0.3128, 0.1744, 0.6267], ["Si", 0.6885, 0.222, 0.705], ["O", 0.785, 0.8194, 0.7381], ["Si", 0.8793, 0.4882, 0.7736], ["O", 0.0255, 0.0281, 0.6286], ["Si", 0.8448, 0.3353, 0.9523], ["O", 0.1993, 0.2588, 0.7701], ["O", 0.8304, 0.6964, 0.964], ["O", 0.9912, 0.5067, 0.6314], ["Si", 0.0889, 0.0748, 0.8744], ["O", 0.1071, 0.9975, 0.8092], ["Si", 0.582, 0.4266, 0.6511], ["Zn", 0.0144, 0.2059, 0.7863], ["O", 0.348, 0.0147, 0.9159], ["O", 0.8481, 0.4666, 0.8085], ["O", 0.6622, 0.3573, 0.6308], ["Si", 0.5889, 0.402, 0.7441], ["O", 0.51, 0.7085, 0.9202], ["O", 0.8837, 0.3453, 0.7629], ["O", 0.1436, 0.6493, 0.7173], ["O", 0.3319, 0.6566, 0.9638], ["Si", 0.6625, 0.0319, 0.8582], ["Si", 0.1103, 0.7536, 0.7391], ["Si", 0.7333, 0.7368, 0.6567], ["O", 0.9994, 0.0573, 0.7195], ["Si", 0.3339, 0.1714, 0.6866], ["O", 0.8466, 0.7055, 0.6299], ["Si", 0.3509, 0.3456, 0.7874], ["Zn", 0.0073, 0.6853, 0.6456], ["O", 0.5336, 0.4903, 0.7263], ["Zn", 0.0866, 0.4183, 0.9055], ["O", 0.7962, 0.8331, 0.917], ["O", 0.4695, 0.3159, 0.7699], ["O", 0.9462, 0.722, 0.8307], ["O", 0.0525, 0.3306, 0.8162], ["O", 0.9929, 0.3983, 0.8683]]}, "structure_after_r2scan": {"lattice_angstrom": [[9.228, 5.328, 0.0], [-9.228, 5.328, 0.0], [0.0, 0.0, 46.096]], "sites_fractional": [["Si", 0.0014, 0.5014, 0.5954], ["Si", 0.1705, 0.8353, 0.5952], ["Si", 0.003, 0.0028, 0.5933], ["Si", 0.166, 0.3325, 0.5934], ["Si", 0.3408, 0.6672, 0.5965], ["Si", 0.3313, 0.1661, 0.5917], ["Si", 0.4999, 0.4962, 0.5934], ["Si", 0.6738, 0.8328, 0.5954], ["Si", 0.4996, 0.0016, 0.5943], ["Si", 0.6665, 0.3363, 0.5943], ["Si", 0.8353, 0.6732, 0.5937], ["Si", 0.8334, 0.1666, 0.5958], ["C", 0.1716, 0.6667, 0.5825], ["C", 0.3341, 0.0002, 0.5803], ["C", 0.1665, 0.1681, 0.5786], ["C", 0.3347, 0.5001, 0.5815], ["C", 0.505, 0.8349, 0.5826], ["C", 0.5006, 0.3322, 0.5799], ["C", 0.666, 0.665, 0.5805], ["C", 0.8347, 0.0008, 0.5813], ["C", 0.6672, 0.1691, 0.5817], ["C", 0.835, 0.5036, 0.5817], ["C", 0.003, 0.8355, 0.5806], ["C", 0.0001, 0.3349, 0.5815], ["Si", 0.1679, 0.6663, 0.5407], ["Si", 0.333, 0.9996, 0.5397], ["Si", 0.1661, 0.1667, 0.5389], ["Si", 0.3333, 0.5002, 0.5401], ["Si", 0.501, 0.8334, 0.5406], ["Si", 0.5003, 0.333, 0.5393], ["Si", 0.6666, 0.6664, 0.5397], ["Si", 0.8333, 0.0002, 0.5402], ["Si", 0.6667, 0.1672, 0.5403], ["Si", 0.8337, 0.5007, 0.5402], ["Si", 0.0007, 0.8338, 0.5398], ["Si", 0.9999, 0.3337, 0.5402], ["C", 0.1667, 0.5, 0.5263], ["C", 0.3333, 0.8333, 0.5263], ["C", 0.1667, 1.0, 0.5263], ["C", 0.3333, 0.3333, 0.5263], ["C", 0.5, 0.6667, 0.5263], ["C", 0.5, 0.1667, 0.5263], ["C", 0.6667, 0.5, 0.5263], ["C", 0.8333, 0.8333, 0.5263], ["C", 0.6667, 1.0, 0.5263], ["C", 0.8333, 0.3333, 0.5263], ["C", 0.0, 0.6667, 0.5263], ["C", 0.0, 0.1667, 0.5263], ["Si", 0.1667, 0.5, 0.4853], ["Si", 0.3333, 0.8333, 0.4853], ["Si", 0.1667, 1.0, 0.4853], ["Si", 0.3333, 0.3333, 0.4853], ["Si", 0.5, 0.6667, 0.4853], ["Si", 0.5, 0.1667, 0.4853], ["Si", 0.6667, 0.5, 0.4853], ["Si", 0.8333, 0.8333, 0.4853], ["Si", 0.6667, 1.0, 0.4853], ["Si", 0.8333, 0.3333, 0.4853], ["Si", 0.0, 0.6667, 0.4853], ["Si", 0.0, 0.1667, 0.4853], ["C", 0.1667, 0.6667, 0.4716], ["C", 0.3333, 0.0, 0.4716], ["C", 0.1667, 0.1667, 0.4716], ["C", 0.3333, 0.5, 0.4716], ["C", 0.5, 0.8333, 0.4716], ["C", 0.5, 0.3333, 0.4716], ["C", 0.6667, 0.6667, 0.4716], ["C", 0.8333, 0.0, 0.4716], ["C", 0.6667, 0.1667, 0.4716], ["C", 0.8333, 0.5, 0.4716], ["C", 0.0, 0.8333, 0.4716], ["C", 0.0, 0.3333, 0.4716], ["Si", 0.1667, 0.6667, 0.4306], ["Si", 0.3333, 0.0, 0.4306], ["Si", 0.1667, 0.1667, 0.4306], ["Si", 0.3333, 0.5, 0.4306], ["Si", 0.5, 0.8333, 0.4306], ["Si", 0.5, 0.3333, 0.4306], ["Si", 0.6667, 0.6667, 0.4306], ["Si", 0.8333, 0.0, 0.4306], ["Si", 0.6667, 0.1667, 0.4306], ["Si", 0.8333, 0.5, 0.4306], ["Si", 0.0, 0.8333, 0.4306], ["Si", 0.0, 0.3333, 0.4306], ["C", 1.0, 0.5, 0.4171], ["C", 0.1667, 0.8333, 0.4171], ["C", 0.0, 0.0, 0.4171], ["C", 0.1667, 0.3333, 0.4171], ["C", 0.3333, 0.6667, 0.4171], ["C", 0.3333, 0.1667, 0.4171], ["C", 0.5, 0.5, 0.4171], ["C", 0.6667, 0.8333, 0.4171], ["C", 0.5, 1.0, 0.4171], ["C", 0.6667, 0.3333, 0.4171], ["C", 0.8333, 0.6667, 0.4171], ["C", 0.8333, 0.1667, 0.4171], ["Si", 1.0, 0.5, 0.376], ["Si", 0.1667, 0.8333, 0.376], ["Si", 0.0, 0.0, 0.376], ["Si", 0.1667, 0.3333, 0.376], ["Si", 0.3333, 0.6667, 0.376], ["Si", 0.3333, 0.1667, 0.376], ["Si", 0.5, 0.5, 0.376], ["Si", 0.6667, 0.8333, 0.376], ["Si", 0.5, 1.0, 0.376], ["Si", 0.6667, 0.3333, 0.376], ["Si", 0.8333, 0.6667, 0.376], ["Si", 0.8333, 0.1667, 0.376], ["C", 0.1667, 0.6667, 0.3623], ["C", 0.3333, 0.0, 0.3623], ["C", 0.1667, 0.1667, 0.3623], ["C", 0.3333, 0.5, 0.3623], ["C", 0.5, 0.8333, 0.3623], ["C", 0.5, 0.3333, 0.3623], ["C", 0.6667, 0.6667, 0.3623], ["C", 0.8333, 0.0, 0.3623], ["C", 0.6667, 0.1667, 0.3623], ["C", 0.8333, 0.5, 0.3623], ["C", 0.0, 0.8333, 0.3623], ["C", 0.0, 0.3333, 0.3623], ["H", 0.1667, 0.6667, 0.3391], ["H", 0.3333, 0.0, 0.3391], ["H", 0.1667, 0.1667, 0.3391], ["H", 0.3333, 0.5, 0.3391], ["H", 0.5, 0.8333, 0.3391], ["H", 0.5, 0.3333, 0.3391], ["H", 0.6667, 0.6667, 0.3391], ["H", 0.8333, 0.0, 0.3391], ["H", 0.6667, 0.1667, 0.3391], ["H", 0.8333, 0.5, 0.3391], ["H", 0.0, 0.8333, 0.3391], ["H", 0.0, 0.3333, 0.3391], ["Si", 0.9992, 0.4983, 0.0012], ["Si", 0.1679, 0.8341, 1.0], ["Si", 0.9958, 0.9964, 0.0008], ["Si", 0.161, 0.3266, 0.9997], ["Si", 0.3309, 0.6624, 0.9992], ["Si", 0.3292, 0.1614, 0.9999], ["Si", 0.492, 0.5004, 0.9978], ["Si", 0.6661, 0.8337, 0.0012], ["Si", 0.497, 0.0005, 0.0008], ["Si", 0.668, 0.3328, 0.9991], ["Si", 0.8304, 0.6673, 1.0], ["Si", 0.8322, 0.1674, 0.0013], ["C", 0.1663, 0.6664, 0.0127], ["C", 0.3316, 0.9993, 0.015], ["C", 0.1641, 0.1619, 0.0135], ["C", 0.3283, 0.4963, 0.0136], ["C", 0.4978, 0.8323, 0.0127], ["C", 0.4983, 0.3334, 0.0106], ["C", 0.6617, 0.6633, 0.0134], ["C", 0.8325, 0.0009, 0.0143], ["C", 0.6642, 0.1659, 0.0141], ["C", 0.8316, 0.5012, 0.0133], ["C", 0.9992, 0.8315, 0.0135], ["C", 0.9991, 0.3324, 0.0147], ["Si", 0.1667, 0.6665, 0.0543], ["Si", 0.3328, 1.0, 0.055], ["Si", 0.1661, 0.1654, 0.0545], ["Si", 0.3324, 0.4993, 0.0542], ["Si", 0.4995, 0.8329, 0.0543], ["Si", 0.4999, 0.3336, 0.0536], ["Si", 0.6651, 0.6652, 0.0543], ["Si", 0.8335, 0.0006, 0.055], ["Si", 0.6661, 0.1666, 0.0547], ["Si", 0.8327, 0.5004, 0.0544], ["Si", 0.0002, 0.833, 0.0545], ["Si", 0.0003, 0.3332, 0.0549], ["C", 0.1667, 0.5, 0.0682], ["C", 0.3333, 0.8333, 0.0682], ["C", 0.1667, 1.0, 0.0682], ["C", 0.3333, 0.3333, 0.0682], ["C", 0.5, 0.6667, 0.0682], ["C", 0.5, 0.1667, 0.0682], ["C", 0.6667, 0.5, 0.0682], ["C", 0.8333, 0.8333, 0.0682], ["C", 0.6667, 1.0, 0.0682], ["C", 0.8333, 0.3333, 0.0682], ["C", 0.0, 0.6667, 0.0682], ["C", 0.0, 0.1667, 0.0682], ["Si", 0.1667, 0.5, 0.1092], ["Si", 0.3333, 0.8333, 0.1092], ["Si", 0.1667, 1.0, 0.1092], ["Si", 0.3333, 0.3333, 0.1092], ["Si", 0.5, 0.6667, 0.1092], ["Si", 0.5, 0.1667, 0.1092], ["Si", 0.6667, 0.5, 0.1092], ["Si", 0.8333, 0.8333, 0.1092], ["Si", 0.6667, 1.0, 0.1092], ["Si", 0.8333, 0.3333, 0.1092], ["Si", 0.0, 0.6667, 0.1092], ["Si", 0.0, 0.1667, 0.1092], ["C", 0.1667, 0.6667, 0.1229], ["C", 0.3333, 0.0, 0.1229], ["C", 0.1667, 0.1667, 0.1229], ["C", 0.3333, 0.5, 0.1229], ["C", 0.5, 0.8333, 0.1229], ["C", 0.5, 0.3333, 0.1229], ["C", 0.6667, 0.6667, 0.1229], ["C", 0.8333, 0.0, 0.1229], ["C", 0.6667, 0.1667, 0.1229], ["C", 0.8333, 0.5, 0.1229], ["C", 0.0, 0.8333, 0.1229], ["C", 0.0, 0.3333, 0.1229], ["Si", 0.1667, 0.6667, 0.1639], ["Si", 0.3333, 0.0, 0.1639], ["Si", 0.1667, 0.1667, 0.1639], ["Si", 0.3333, 0.5, 0.1639], ["Si", 0.5, 0.8333, 0.1639], ["Si", 0.5, 0.3333, 0.1639], ["Si", 0.6667, 0.6667, 0.1639], ["Si", 0.8333, 0.0, 0.1639], ["Si", 0.6667, 0.1667, 0.1639], ["Si", 0.8333, 0.5, 0.1639], ["Si", 0.0, 0.8333, 0.1639], ["Si", 0.0, 0.3333, 0.1639], ["C", 1.0, 0.5, 0.1774], ["C", 0.1667, 0.8333, 0.1774], ["C", 0.0, 0.0, 0.1774], ["C", 0.1667, 0.3333, 0.1774], ["C", 0.3333, 0.6667, 0.1774], ["C", 0.3333, 0.1667, 0.1774], ["C", 0.5, 0.5, 0.1774], ["C", 0.6667, 0.8333, 0.1774], ["C", 0.5, 1.0, 0.1774], ["C", 0.6667, 0.3333, 0.1774], ["C", 0.8333, 0.6667, 0.1774], ["C", 0.8333, 0.1667, 0.1774], ["Si", 1.0, 0.5, 0.2185], ["Si", 0.1667, 0.8333, 0.2185], ["Si", 0.0, 0.0, 0.2185], ["Si", 0.1667, 0.3333, 0.2185], ["Si", 0.3333, 0.6667, 0.2185], ["Si", 0.3333, 0.1667, 0.2185], ["Si", 0.5, 0.5, 0.2185], ["Si", 0.6667, 0.8333, 0.2185], ["Si", 0.5, 1.0, 0.2185], ["Si", 0.6667, 0.3333, 0.2185], ["Si", 0.8333, 0.6667, 0.2185], ["Si", 0.8333, 0.1667, 0.2185], ["C", 0.1667, 0.6667, 0.2322], ["C", 0.3333, 0.0, 0.2322], ["C", 0.1667, 0.1667, 0.2322], ["C", 0.3333, 0.5, 0.2322], ["C", 0.5, 0.8333, 0.2322], ["C", 0.5, 0.3333, 0.2322], ["C", 0.6667, 0.6667, 0.2322], ["C", 0.8333, 0.0, 0.2322], ["C", 0.6667, 0.1667, 0.2322], ["C", 0.8333, 0.5, 0.2322], ["C", 0.0, 0.8333, 0.2322], ["C", 0.0, 0.3333, 0.2322], ["H", 0.1667, 0.6667, 0.2554], ["H", 0.3333, 0.0, 0.2554], ["H", 0.1667, 0.1667, 0.2554], ["H", 0.3333, 0.5, 0.2554], ["H", 0.5, 0.8333, 0.2554], ["H", 0.5, 0.3333, 0.2554], ["H", 0.6667, 0.6667, 0.2554], ["H", 0.8333, 0.0, 0.2554], ["H", 0.6667, 0.1667, 0.2554], ["H", 0.8333, 0.5, 0.2554], ["H", 0.0, 0.8333, 0.2554], ["H", 0.0, 0.3333, 0.2554], ["O", 0.1085, 0.2007, 0.8606], ["Si", 0.168, 0.169, 0.6404], ["Si", 0.8153, 0.534, 0.8325], ["Zn", 0.444, 0.1279, 0.887], ["Si", 0.4511, 0.9885, 0.663], ["O", 0.4854, 0.0002, 0.6292], ["O", 0.3232, 0.1574, 0.7209], ["O", 0.8418, 0.8121, 0.7988], ["O", 0.5208, 0.0192, 0.7746], ["O", 0.3398, 0.2292, 0.8176], ["O", 0.1649, 0.3121, 0.629], ["Si", 0.9256, 0.861, 0.714], ["O", 0.697, 0.3348, 0.9636], ["O", 0.8347, 0.1056, 0.8479], ["Zn", 0.7173, 0.111, 0.7634], ["Si", 0.9981, 0.2496, 0.8474], ["Si", 0.453, 0.9155, 0.8033], ["O", 0.8548, 0.8272, 0.6812], ["O", 0.5966, 0.7508, 0.7746], ["Zn", 0.3838, 0.0574, 0.7493], ["O", 0.3952, 0.4891, 0.7915], ["O", 0.69, 0.8404, 0.9661], ["O", 0.6894, 0.5626, 0.6695], ["O", 0.1506, 0.3043, 0.9653], ["O", 0.3615, 0.6143, 0.7444], ["Si", 0.2408, 0.5441, 0.7188], ["O", 0.2403, 0.8645, 0.75], ["O", 0.8779, 0.3434, 0.9188], ["O", 0.5771, 0.9427, 0.8267], ["O", 0.4194, 0.8358, 0.676], ["O", 0.3654, 0.6609, 0.6321], ["Zn", 0.7911, 0.3014, 0.881], ["O", 0.753, 0.1185, 0.7216], ["Si", 0.7687, 0.8456, 0.7713], ["O", 0.651, 0.5115, 0.8314], ["O", 0.7875, 0.4754, 0.8669], ["O", 0.6454, 0.8712, 0.8765], ["O", 0.2663, 0.464, 0.9189], ["O", 0.5798, 0.7131, 0.675], ["O", 0.0953, 0.0558, 0.9078], ["Si", 0.8251, 0.8331, 0.9513], ["O", 0.4721, 0.5084, 0.9622], ["Zn", 0.611, 0.6444, 0.7119], ["Si", 0.961, 0.8505, 0.8244], ["Si", 0.3892, 0.5726, 0.941], ["O", 0.5979, 0.2465, 0.7275], ["O", 0.3149, 0.5638, 0.6872], ["O", 0.8328, 0.1864, 0.9659], ["O", 0.9742, 0.9773, 0.9643], ["Zn", 0.854, 0.3238, 0.6516], ["O", 0.0156, 0.6164, 0.766], ["O", 0.5043, 0.4823, 0.6291], ["Zn", 0.1512, 0.1666, 0.9409], ["Zn", 0.1724, 0.2045, 0.7295], ["O", 0.1945, 0.1739, 0.6748], ["O", 0.1408, 0.37, 0.7227], ["O", 0.2408, 0.048, 0.8608], ["Si", 0.4203, 0.6926, 0.6655], ["O", 0.4786, 0.0076, 0.9656], ["O", 0.8298, 0.1668, 0.6305], ["O", 0.3709, 0.7406, 0.7955], ["O", 0.9583, 0.9187, 0.8559], ["Si", 0.3337, 0.9944, 0.9501], ["Zn", 0.9436, 0.3057, 0.7233], ["Si", 0.4244, 0.6431, 0.7777], ["Si", 0.2683, 0.0592, 0.8258], ["O", 0.8307, 0.0184, 0.7729], ["O", 0.1723, 0.8346, 0.6302], ["O", 0.4787, 0.3027, 0.6744], ["O", 0.6955, 0.8184, 0.6304], ["O", 0.9833, 0.4785, 0.9659], ["O", 0.9991, 0.7589, 0.7179], ["O", 0.6204, 0.1148, 0.8729], ["Si", 0.6223, 0.4731, 0.8669], ["O", 0.8338, 0.3514, 0.692], ["O", 0.7422, 0.4749, 0.7597], ["O", 0.3238, 0.0147, 0.6747], ["O", 0.5973, 0.1176, 0.6771], ["O", 0.3151, 0.1337, 0.9637], ["O", 0.6376, 0.6163, 0.8816], ["Si", 0.6465, 0.7535, 0.8986], ["O", 0.3538, 0.9745, 0.8183], ["O", 0.5046, 0.3232, 0.8791], ["O", 0.1914, 0.8533, 0.9646], ["O", 0.3124, 0.1718, 0.6269], ["Si", 0.6902, 0.2067, 0.7044], ["O", 0.7841, 0.7889, 0.7379], ["Si", 0.8753, 0.4635, 0.7743], ["O", 0.0252, 0.0241, 0.6289], ["Si", 0.8433, 0.3337, 0.9525], ["O", 0.197, 0.2323, 0.7713], ["O", 0.8303, 0.6926, 0.9644], ["O", 0.9906, 0.5034, 0.6315], ["Si", 0.0957, 0.0542, 0.8738], ["O", 0.1124, 0.9701, 0.8095], ["Si", 0.5801, 0.4193, 0.651], ["Zn", 0.0094, 0.1755, 0.7867], ["O", 0.345, 0.9994, 0.9163], ["O", 0.8438, 0.4403, 0.8091], ["O", 0.6617, 0.3523, 0.6308], ["Si", 0.5859, 0.3769, 0.745], ["O", 0.5124, 0.6974, 0.9203], ["O", 0.8798, 0.3222, 0.7629], ["O", 0.141, 0.619, 0.7181], ["O", 0.3333, 0.653, 0.9638], ["Si", 0.6662, 0.0064, 0.8569], ["Si", 0.1037, 0.7236, 0.7387], ["Si", 0.7356, 0.7317, 0.6557], ["O", 0.0107, 0.0239, 0.7223], ["Si", 0.3337, 0.1618, 0.6864], ["O", 0.8421, 0.6959, 0.63], ["Si", 0.3494, 0.3181, 0.7882], ["Zn", 0.0078, 0.6823, 0.646], ["O", 0.529, 0.4669, 0.7281], ["Zn", 0.0838, 0.4114, 0.9073], ["O", 0.7985, 0.8265, 0.9171], ["O", 0.4665, 0.2872, 0.7703], ["O", 0.9495, 0.6966, 0.8311], ["O", 0.0426, 0.3069, 0.8152], ["O", 0.9948, 0.3669, 0.8692]]}, "definitions": "The barrier for holes is the channel's valence edge less the insulator's, and that for electrons is the insulator's conduction edge less the channel's. By our own rule, the glass's valence edge passes over one filled level for every 20 anions, which in oxides usually puts it 0.2 to 0.7 eV under the highest, and with nitrogen can put it further. Its conduction edge passes over up to as many empty levels that are spread over fewer than ten atoms.", "run_times": ["r²SCAN and HSE06 on the channel's crystal (8 atoms): 8 s on 16 vCPUs (Intel Xeon).", "melt, quench and vibrations of the glass with PET-MAD, 6 runs (119 atoms): 2,493 to 3,565 s each on 4 vCPUs (AMD EPYC).", "r²SCAN relaxation of the glass in the DFT code, 6 runs (119 atoms): 314 to 859 s each on 16 vCPUs (AMD EPYC).", "levels of the glass in the DFT code, once with HSE06 and twice with dielectric-dependent PBE0, 6 runs (119 atoms): 268 to 503 s each on 16 vCPUs (AMD EPYC, Intel Xeon).", "melt and quench of the insulator on the channel with PET-MAD, 10 runs (288 atoms): 890 to 1,532 s each on 16 vCPUs (AMD EPYC, Intel Xeon).", "r²SCAN relaxation of the stack in the DFT code, 10 runs (384 atoms): 181 to 526 s each on 16 vCPUs (AMD EPYC, Intel Xeon)."]}